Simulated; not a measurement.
{"formula": "La6NiSb2", "space_group": "P-62m", "property": "electric field gradients and quadrupole couplings", "method": {"name": "r²SCAN+rVV10", "program": "our DFT code", "known_error": "In our tests on 74 crystals, none a known magnet or with a U, 83 quadrupole couplings lay typically 10% from the measured ones, but small ones can be far off, and in four salts with nearly degenerate d orbitals Fe's Mössbauer splittings were mostly 1.6 to 3 times too large."}, "notes": ["The gradients are for atoms at rest. Vzz is the tensor's principal value of largest size. A coupling is the size of eQVzz/h, for the isotope's tabulated quadrupole moment Q (Stone, IAEA, INDC(NDS)-0833, 2021). A site's number counts its element's sites in the structure's order.", "Spin–orbit coupling is left out, which can move the gradients at and beside Sb. In our tests it moved some heavy elements' by next to nothing, and Bi's in Bi₂Se₃ by over half.", "The gradient at Ni is less sure than the known error says. In our repeats of gradients over 0.3 × 10²¹ V/m² that passed our other checks, our DFT code's and VASP's sizes differed by over a quarter at 17 of 48 sites of Ni and 12 of 44 of Ir, against 4% of all others.", "The remaining notes are on the crystal's structure and ground state.", "r²SCAN+rVV10 can give a metal moments that are too large, or that the real one lacks, and can choose the wrong order."], "caution": "Some of these results are doubtful; see the notes after them.", "structure": {"cell": {"a": 8.695, "c": 4.217}, "sites": [["La", "3f", 0.4169, 0, 0], ["La", "3g", 0.7658, 0, 0.5], ["Ni", "1a", 0, 0, 0], ["Sb", "2d", "1/3", "2/3", 0.5]], "relaxed_in": "r²SCAN+rVV10", "starting_structure": "a calculated one from the Alexandria database"}, "values": {"sites": {"La1": {"Vzz_1e21_V_per_m2": 12.8, "asymmetry": 0.12, "isotope": "139La", "quadrupole_coupling_size_MHz": 63.8, "highest_NQR_line_MHz": 13.7}, "La2": {"Vzz_1e21_V_per_m2": null}, "Ni": {"Vzz_1e21_V_per_m2": 6.3, "asymmetry": 0.15, "isotope": "61Ni", "quadrupole_coupling_size_MHz": 24.7, "highest_NQR_line_MHz": 12.4}, "Sb": {"Vzz_1e21_V_per_m2": -2.01, "asymmetry": 0.68, "Vzz_axis": "along c", "isotope": "121Sb", "quadrupole_coupling_size_MHz": 26.4, "highest_NQR_line_MHz": 7.35}}}, "ground_state": {"method": "r²SCAN+rVV10", "program": "our DFT code", "energy_above_hull_meV_per_atom": 38, "magnetic_order": "ferrimagnetic", "kind_of_order_is_decided_in_this_method": false}, "notes_on_the_results": {"notes": ["In 10²¹ V/m², Vzz comes out as −4.11 (asymmetry 0.77) at La2. That isn't given as a value, since it changes much with the k-points.", "At Sb, a coarser mesh of k-points changes the gradient by 24%.", "By Löwdin's projections, Sb's p orbital along the axis of Vzz holds 1.27 electrons, and the two across it 1.24 each on average. These counts move charge from anions to cations, so they compare only between sites with like neighbours, and to about 0.03 electron. In our tests an imbalance of under 0.2 electron followed the gradient poorly.", "At La1 and Ni, a coarser mesh of k-points may change the gradient by up to a quarter, or by 0.04 × 10²¹ V/m² where it is small.", "The gradients are those of the magnetic state, whose order, uneven filling of the orbitals or slight distortion can give a site a gradient or an asymmetry that the structure's symmetry forbids. Where it makes a site's atoms differ, the largest is given. Vzz runs from +12.1 to +12.8 at La1 and from −4.11 to −1.67 at La2. An NQR line leaves out the hyperfine field of that order, which would split it.", "The remaining notes are on the crystal's structure and ground state.", "The magnetic order is undecided, since the lowest states are too close to rank with confidence.", "In its magnetic order, a distortion strains the crystal by up to 0.4% and shifts atoms by up to 0.03 Å, which is averaged out in the structure that is given."]}, "run_times": {"this_property": ["Our DFT code, r²SCAN+rVV10 single point with electric field gradients (9 atoms, 1,440 k-points, spin-polarised): 16 min on 32 vCPUs (AMD EPYC).", "Our DFT code, r²SCAN+rVV10 single point with electric field gradients (9 atoms, 660 k-points, spin-polarised): 7.6 min on 16 vCPUs (AMD EPYC).", "Our DFT code, r²SCAN+rVV10 single point, 2 runs (9 atoms, 360 k-points, spin-polarised): 2.0 to 5.3 min each on 16 vCPUs (AMD EPYC).", "Together these used 12 vCPU-hours."]}}